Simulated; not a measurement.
{"formula": "Cs2AgCl3", "space_group": "Pnma", "property": "Bader charges", "method": {"name": "r²SCAN+rVV10, with Bader's analysis of the density", "program": "our DFT code", "known_error": "In our tests on over 100 crystals, our DFT code's and VASP's mean charges of an element differed by 0.01 e in the median, and by about 0.3 e at most, in perchlorates, where our DFT code's match a calculation with all the electrons."}, "notes": ["Sites are numbered by element in the order of the structure's list, and are given only where an element's atoms differ by 0.05 e or more.", "A Bader charge is not an oxidation state: in a salt it's usually smaller, and in an alloy it also counts how the atoms share the space.", "Our own script averages the atoms' charges, and gives any maximum of the density on a bond between two like atoms of a non-metal or metalloid to those atoms.", "The remaining notes are on the crystal's structure and ground state.", "r²SCAN+rVV10 puts Cu's and Ag's filled d levels too high, so such a compound's gap is typically 1 to 2 eV too narrow, and can close."], "structure": {"cell": {"a": 13.087, "b": 4.513, "c": 13.685}, "sites": [["Cs", "4c", 0.0127, 0.25, 0.173], ["Cs", "4c", 0.1732, 0.25, 0.5188], ["Ag", "4c", 0.2544, 0.25, 0.8005], ["Cl", "4c", 0.137, 0.25, 0.951], ["Cl", "4c", 0.2765, 0.25, 0.2106], ["Cl", "4c", 0.4421, 0.25, 0.8595]], "relaxed_in": "r²SCAN+rVV10", "starting_structure": "a measured one from the Crystallography Open Database"}, "values": {"mean_charges_e": {"Cs": 0.86, "Ag": 0.52, "Cl": -0.75}, "charges_of_unlike_sites_e": {"Cl1": -0.76, "Cl2": -0.7, "Cl3": -0.77}, "mean_basin_volumes_Å3": {"Cs": 37.3, "Ag": 22.9, "Cl": 33.6}}, "ground_state": {"method": "r²SCAN+rVV10", "program": "our DFT code", "energy_above_hull_meV_per_atom": 6, "magnetic_order": "none"}, "run_times": {"this_property": ["Our DFT code, r²SCAN+rVV10 single point with Bader charges (24 atoms, 48 k-points): 26 s on 16 vCPUs (AMD EPYC)."]}}